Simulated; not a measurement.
{"formula": "BeO", "space_group": "P6_3mc", "property": "a dopant's or impurity's charge states, levels and formation energy", "of": {"defect": "Ta on Be's site"}, "series": ["Guests on Be's site in BeO (P6_3mc)", "Ta on Be's site in different crystals"], "results": {"r²SCAN": {"method": {"name": "r²SCAN supercell at one k-point, searched from several starting structures in PBEsol, corrected for its size, and set against HSE06's band edges, with the energies of the states that are stable or nearly so from a larger supercell of 224 atoms", "program": "VASP 6.6.1 for the supercells and the alignment of the band edges, and our DFT code for the host's permittivities, gap in HSE06 and competing phases, with our own scripts for the search, the relaxations and the size correction", "known_error": "As it's run here, against 33 measured levels of 4d and 5d metals on a site (21 in Si or Ge), this method was 0.18 eV off on average, or 14% of the gap (35% at worst), and mostly too high, where guessing mid-gap is 26% off. Any that it didn't find in the gap (5) count as at its edge. That passed our mark. The tests of the method as it's run here weren't blind: the calculation, and our rules for which values count, were refined after results on those cases had been seen, though nothing was fitted to them. Formation energies were checked only for 8 interstitial 3d metals in Si, and were 0.43 eV (16%) from measured ones on average, and mostly too low.", "formation_energies": "They are VASP's, all lowered by 0.15 eV, which is our DFT code's difference from it on single points at a charge of +1, each with its own elements. That is because VASP's PAW files here are lighter."}, "values": {"host_band_gap_in_HSE06_eV": 9.56, "stable_charges": [3, 2, 1, 0, -1, -2, -3, -4], "transition_levels": [{"charges": "+3/+2", "above_valence_band_eV": 3.38, "below_conduction_band_eV": 6.18}, {"charges": "+2/+1", "above_valence_band_eV": 4.47, "below_conduction_band_eV": 5.09}, {"charges": "+1/0", "above_valence_band_eV": 6.82, "below_conduction_band_eV": 2.74}, {"charges": "0/-1", "above_valence_band_eV": 7.57, "below_conduction_band_eV": 1.99}, {"charges": "-1/-2", "above_valence_band_eV": 8.13, "below_conduction_band_eV": 1.44}, {"charges": "-2/-3", "above_valence_band_eV": 8.13, "below_conduction_band_eV": 1.43}, {"charges": "-3/-4", "above_valence_band_eV": 9.39, "below_conduction_band_eV": 0.17}], "formation_energy_with_fermi_level_at_valence_band_top_eV": {"+3": -6.27, "+2": -2.89, "+1": 1.58, "0": 8.41, "-1": 15.98, "-2": 24.11, "-3": 32.24, "-4": 41.63, "-5": 51.64}, "formation_energy_with_fermi_level_in_mid_gap_eV": 6.37, "growth_for_these_energies": {"favours_the_defect": "most", "chemical_potentials_from_elements_at_0_K_eV": {"Ta": 0.0, "Be": -1.59}, "in_equilibrium_with": ["elemental Ta", "solid Ta₄O₅ (structure by analogy)"]}, "unpaired_electrons": {"+3": 0, "+2": 1, "+1": 2, "0": null, "-1": 0, "-2": 1, "-3": 0, "-4": 1}, "capture_of_a_carrier": {"charge_before": 2, "captures": "electron", "zero_phonon_line_eV": 5.09, "relaxation_energy_eV": 1.19, "mean_phonon_energy_meV": 107, "huang_rhys_factor": 11.1, "classical_barrier_to_nonradiative_capture_eV": 3.2, "emission_peak_if_radiative_eV": 3.9, "emission_width_at_300_K_eV": 0.85}}, "bader_charges": {"method": "Bader's partition of r²SCAN's density in our DFT code, on VASP's structures and spins, in units of e. They are usually much smaller than formal charges.", "by_the_cell's_charge": {"+3": {"guest": 2.93, "atom_that_it_replaces": 1.76, "nearest_neighbours": [{"element": "O", "count": 4, "mean_charge": -1.44, "in_the_perfect_crystal": -1.76}]}, "+2": {"guest": 2.49, "atom_that_it_replaces": 1.76, "nearest_neighbours": [{"element": "O", "count": 4, "mean_charge": -1.54, "in_the_perfect_crystal": -1.76}]}, "+1": {"guest": 1.99, "atom_that_it_replaces": 1.76, "nearest_neighbours": [{"element": "O", "count": 5, "mean_charge": -1.63, "in_the_perfect_crystal": -1.76}]}, "0": {"guest": 1.49, "atom_that_it_replaces": 1.76, "nearest_neighbours": [{"element": "O", "count": 5, "mean_charge": -1.68, "in_the_perfect_crystal": -1.76}]}, "−1": {"guest": 0.81, "atom_that_it_replaces": 1.76, "nearest_neighbours": [{"element": "Be", "count": 2, "mean_charge": 1.71, "in_the_perfect_crystal": 1.76}, {"element": "O", "count": 5, "mean_charge": -1.69, "in_the_perfect_crystal": -1.76}]}, "−2": {"guest": 0.21, "atom_that_it_replaces": 1.76, "nearest_neighbours": [{"element": "Be", "count": 2, "mean_charge": 1.7, "in_the_perfect_crystal": 1.76}, {"element": "O", "count": 5, "mean_charge": -1.71, "in_the_perfect_crystal": -1.76}]}, "−3": {"guest": -0.77, "atom_that_it_replaces": 1.76, "nearest_neighbours": [{"element": "Be", "count": 3, "mean_charge": 1.69, "in_the_perfect_crystal": 1.76}, {"element": "O", "count": 4, "mean_charge": -1.63, "in_the_perfect_crystal": -1.76}]}, "−4": {"guest": -1.35, "atom_that_it_replaces": 1.76, "nearest_neighbours": [{"element": "Be", "count": 3, "mean_charge": 1.68, "in_the_perfect_crystal": 1.76}, {"element": "O", "count": 4, "mean_charge": -1.66, "in_the_perfect_crystal": -1.76}]}}}, "second_code": {"method": "Our DFT code repeated the stable states in r²SCAN as single points on VASP's structures and spins, with its own PAW files and its own energies of the elements. It then searched each for a lower electronic state, with the spin free and the atoms held. The structures, the band edges, any change in a larger supercell and any hydrogen-like estimate are taken from the first calculation, so those aren't checked.", "levels_above_valence_band": {"(+3/+2)": {"VASP_eV": 3.38, "dft_eV": 3.39, "difference_as_percent_of_the_gap": 0.1}, "(+2/+1)": {"VASP_eV": 4.47, "dft_eV": 4.48, "difference_as_percent_of_the_gap": 0.1}, "(+1/0)": {"VASP_eV": 6.82, "dft_eV": 6.83, "difference_as_percent_of_the_gap": 0.1}, "(0/−1)": {"VASP_eV": 7.57, "dft_eV": 7.56, "difference_as_percent_of_the_gap": -0.1}, "(−1/−2)": {"VASP_eV": 8.13, "dft_eV": 8.12, "difference_as_percent_of_the_gap": 0.0}, "(−2/−3)": {"VASP_eV": 8.13, "dft_eV": 8.08, "difference_as_percent_of_the_gap": -0.6}, "(−3/−4)": {"VASP_eV": 9.39, "dft_eV": 9.37, "difference_as_percent_of_the_gap": -0.2}}, "formation_energy_from_the_elements_in_mid_gap": {"VASP_eV": 8.11, "dft_eV": 7.96, "difference_as_percent": -1.8}, "search_by_charge": {"+3": "It found no state more than 0.05 eV lower.", "+2": "It found no state more than 0.05 eV lower.", "+1": "It found no state more than 0.05 eV lower.", "0": "It found no state more than 0.05 eV lower.", "−1": "It found no state more than 0.05 eV lower.", "−2": "It found no state more than 0.05 eV lower.", "−3": "It found no state more than 0.05 eV lower.", "−4": "It found no state more than 0.05 eV lower."}}, "g0w0": {"method": "Our DFT code ran G₀W₀ from r²SCAN, without spin–orbit coupling, on the host's own cell, with a k-mesh of 5×5×3, and on the defect's closed shells, with the supercell's 104 sites and one k-point. A closed shell's quasiparticle gives the level with the atoms held, and our own code corrects that for the cell's size, taking its charge as a point. VASP's energy of the relaxation that follows is added where an electron leaves, and subtracted where one arrives. A level that takes several electrons at once is the mean of its steps. These levels weren't converged in the cell's size or checked against measurements, and a d or f level can depend strongly on the functional from which G₀W₀ starts.", "host's_gap_eV": 11.27, "levels": {"(+3/+2)": {"r²SCAN's_level_as_percent_of_HSE06's_gap": 35, "G₀W₀'s_level_above_its_valence_band_eV": 4.01, "as_percent_of_its_gap": 36, "steps": [{"from_charge": 3, "to_charge": 2, "G₀W₀'s_level_with_the_atoms_held_eV": 5.13, "r²SCAN's_relaxation_energy_eV": 1.23, "change_in_a_larger_supercell_eV": 0.11}]}, "(−1/−2)": {"r²SCAN's_level_as_percent_of_HSE06's_gap": 85, "G₀W₀'s_level_above_its_valence_band_eV": 9.03, "as_percent_of_its_gap": 80, "steps": [{"from_charge": -1, "to_charge": -2, "G₀W₀'s_level_with_the_atoms_held_eV": 10.78, "r²SCAN's_relaxation_energy_eV": 1.67, "change_in_a_larger_supercell_eV": -0.09}]}, "(−2/−3)": {"r²SCAN's_level_as_percent_of_HSE06's_gap": 85, "G₀W₀'s_level_above_its_valence_band_eV": 9.01, "as_percent_of_its_gap": 80, "steps": [{"from_charge": -3, "to_charge": -2, "G₀W₀'s_level_with_the_atoms_held_eV": 7.07, "r²SCAN's_relaxation_energy_eV": 1.96, "change_in_a_larger_supercell_eV": -0.03}]}, "(−3/−4)": {"r²SCAN's_level_as_percent_of_HSE06's_gap": 98, "G₀W₀'s_level_above_its_valence_band_eV": 10.25, "as_percent_of_its_gap": 91, "steps": [{"from_charge": -3, "to_charge": -4, "G₀W₀'s_level_with_the_atoms_held_eV": 11.34, "r²SCAN's_relaxation_energy_eV": 1.03, "change_in_a_larger_supercell_eV": -0.06}]}}}}, "HSE06": {"method": {"name": "HSE06 supercell at one k-point, with the atoms relaxed from where r²SCAN left them after a search in PBEsol, and corrected for its size, with r²SCAN's changes of energy in a larger supercell of 224 atoms", "program": "Our DFT code, after the semilocal runs in VASP 6.6.1, with our own scripts for the search, the relaxations and the size correction", "known_error": "As it's run here, against 33 measured levels of 4d and 5d metals on a site (21 in Si or Ge), this method was 0.12 eV off on average, or 10% of the gap (32% at worst), and mostly too high, where guessing mid-gap is 26% off. Any that it didn't find in the gap (6) count as at its edge. That passed our mark. The tests of the method as it's run here weren't blind: the calculation, and our rules for which values count, were refined after results on those cases had been seen, though nothing was fitted to them."}, "values": {"host_band_gap_eV": 9.56, "stable_charges": [3, 2, 1, 0, -1, -3, -4], "further_charges_may_be_stable": true, "transition_levels": [{"charges": "+3/+2", "above_valence_band_eV": 3.24, "below_conduction_band_eV": 6.32}, {"charges": "+2/+1", "above_valence_band_eV": 4.36, "below_conduction_band_eV": 5.2}, {"charges": "+1/0", "above_valence_band_eV": 6.7, "below_conduction_band_eV": 2.86}, {"charges": "0/-1", "above_valence_band_eV": 7.4, "below_conduction_band_eV": 2.17}, {"charges": "-1/-3", "above_valence_band_eV": 7.92, "below_conduction_band_eV": 1.64}, {"charges": "-3/-4", "above_valence_band_eV": 9.25, "below_conduction_band_eV": 0.31}], "capture_of_a_carrier": {"charge_before": 2, "captures": "electron", "zero_phonon_line_eV": 5.2, "relaxation_energy_eV": 1.17, "mean_phonon_energy_meV": 107, "huang_rhys_factor": 10.9, "classical_barrier_to_nonradiative_capture_eV": 3.45, "emission_peak_if_radiative_eV": 4.03, "emission_width_at_300_K_eV": 0.85}}}, "DD-RSH-CAM": {"method": {"name": "DD-RSH-CAM supercell at one k-point, with the atoms relaxed from where r²SCAN left them after a search in PBEsol, and corrected for its size, with r²SCAN's changes of energy in a larger supercell of 224 atoms", "program": "Our DFT code, after the semilocal runs in VASP 6.6.1, with our own scripts for the search, the relaxations and the size correction", "known_error": "As it's run here, against 31 measured levels of 4d and 5d metals on a site (21 in Si or Ge), this method was 0.17 eV off on average, or 13% of the gap (32% at worst), and mostly too high, where guessing mid-gap is 25% off. Any that it didn't find in the gap (6) count as at its edge. That passed our mark. It gave no value for 2 more. The tests of the method as it's run here weren't blind: the calculation, and our rules for which values count, were refined after results on those cases had been seen, though nothing was fitted to them."}, "values": {"host_band_gap_eV": 11.66, "stable_charges": [3, 2, 1, 0, -1, -3, -4, -5], "transition_levels": [{"charges": "+3/+2", "above_valence_band_eV": 4.56, "below_conduction_band_eV": 7.1}, {"charges": "+2/+1", "above_valence_band_eV": 5.71, "below_conduction_band_eV": 5.95}, {"charges": "+1/0", "above_valence_band_eV": 8.19, "below_conduction_band_eV": 3.48}, {"charges": "0/-1", "above_valence_band_eV": 9.01, "below_conduction_band_eV": 2.65}, {"charges": "-1/-3", "above_valence_band_eV": 9.33, "below_conduction_band_eV": 2.33}, {"charges": "-3/-4", "above_valence_band_eV": 10.68, "below_conduction_band_eV": 0.98}, {"charges": "-4/-5", "above_valence_band_eV": 11.37, "below_conduction_band_eV": 0.29}], "capture_of_a_carrier": {"charge_before": 2, "captures": "electron", "zero_phonon_line_eV": 5.95, "relaxation_energy_eV": 1.26, "mean_phonon_energy_meV": 108, "huang_rhys_factor": 11.6, "classical_barrier_to_nonradiative_capture_eV": 4.38, "emission_peak_if_radiative_eV": 4.69, "emission_width_at_300_K_eV": 0.88}}}}, "agreement": "The functionals r²SCAN, HSE06 and DD-RSH-CAM agree that this defect can turn positive (a donor level) or negative (an acceptor level), but not on its charges: in r²SCAN it is stable at a charge of +3, +2, +1, 0, −1, −2, −3 and −4; in HSE06 at +3, +2, +1, 0, −1, −3 and −4; in DD-RSH-CAM at +3, +2, +1, 0, −1, −3, −4 and −5. A level counts here however deep it is, and needn't dope the crystal. Further charges may be stable in HSE06. Of the levels that can be compared, (−3/−4) differs most: r²SCAN, HSE06 and DD-RSH-CAM put it 98%, 97% and 92% of the way up their gaps, and differ by 6% of the gap. These results aren't independent: the hybrids start from r²SCAN's structures and spins, or from each other's, and try no other charge, and r²SCAN takes HSE06's band edges.", "formation_energy_from_the_elements_in_mid_gap": {"about": "The guest comes from its element at 0 K, and any atom that it replaces returns to its own, so no compound limits their chemical potentials. The Fermi level is in the middle of HSE06's gap, and each method has its own lowest charge there. The elements have r²SCAN's structures and magnetic orders in each method, but for weak moments and moves worth under 0.05 eV, and any change that r²SCAN found in a larger supercell is added in each. Unless it's noted otherwise, the r²SCAN and rev-vdW-DF2 values are VASP's, shifted by our DFT code's difference from it on single points in r²SCAN. The HSE06 value comes from the same code and supercells as its levels, with no dispersion forces. The rev-vdW-DF2 value comes from single points in VASP on r²SCAN's structures and spins, at each charge within 0.5 eV of the lowest in r²SCAN. HSE06's and rev-vdW-DF2's formation energies haven't been checked against measurements. HSE06's value rests on elemental Ta, and a hybrid is poorly suited to a metal with partly filled d bands.", "r²SCAN": {"program": "VASP, shifted towards our DFT code", "charge": 1, "energy_eV": 7.96}, "HSE06": {"program": "our DFT code", "charge": 1, "energy_eV": 7.85, "by_charge_with_fermi_level_at_valence_band_top_eV": {"+3": -4.54, "+2": -1.3, "+1": 3.07, "0": 9.77, "−1": 17.16, "−3": 33.01, "−4": 42.26}}, "rev-vdW-DF2": {"program": "VASP, shifted towards our DFT code", "charge": 1, "energy_eV": 8.43}, "agreement": {"on_the_sign": "they agree", "spread_eV": 0.58, "spread_as_percent_of_the_mean_size": 7}}, "explaining_quantities": {"about": "These are for the first supercell, and the charges that came out stable, except those whose energy is only an estimate. Each functional relaxes from the last one's structure, and stops once it's predicted to gain under 8 meV more (16 in r²SCAN, after its first step), so distances may be a few hundredths of an Å off its own minimum, or still the last one's. One k-point can split bonds that should be equal, by as much as 6% for a soft centre in a narrow gap, and so a splitting of that size doesn't show a real distortion. A guest's move off its site may be false too. Orbitals are Kohn–Sham ones at the supercell's one k-point, which misses the band edges, and count from that functional's own valence-band top with no correction for the cell's charge, so they aren't transition levels. The nearest atoms needn't all be bonded.", "host_band_edges_on_r²SCAN's_structure_with_the_mean_potentials_aligned": {"r²SCAN": {"valence_band_top_eV": 0.0, "conduction_band_bottom_eV": 8.57}, "HSE06": {"valence_band_top_eV": -0.89, "conduction_band_bottom_eV": 8.67}}, "host_static_permittivity_in_r²SCAN_principal_values": [6.7, 6.7, 7.5], "r²SCAN": {"moments_and_shares": "within VASP's atomic spheres", "nearest_atoms_of_the_replaced_atom_Å": {"O": [1.64, 1.64, 1.64, 1.65]}, "by_charge": {"+3": {"nearest_atoms_Å": {"O": [1.85, 1.85, 1.85, 1.88, 2.26]}, "guest_off_its_site_Å": 0.2, "largest_move_of_a_host_atom_Å": 0.26, "the_cell's_moment_μB": 0, "highest_filled_orbital": {"eV": -0.35, "percent_on_the_guest": 0}, "lowest_empty_orbital": {"eV": 3.9, "percent_on_the_guest": 77}}, "+2": {"nearest_atoms_Å": {"O": [1.86, 1.91, 1.92, 1.99, 2.26]}, "guest_off_its_site_Å": 0.27, "largest_move_of_a_host_atom_Å": 0.36, "the_cell's_moment_μB": 1, "moment_on_the_guest_μB": 0.72, "highest_filled_orbital": {"eV": 3.6, "percent_on_the_guest": 78}, "lowest_empty_orbital": {"eV": 4.48, "percent_on_the_guest": 79}}, "+1": {"nearest_atoms_Å": {"O": [1.96, 1.97, 1.97, 2.06, 2.36]}, "guest_off_its_site_Å": 0.23, "largest_move_of_a_host_atom_Å": 0.39, "the_cell's_moment_μB": 2, "moment_on_the_guest_μB": 1.39, "highest_filled_orbital": {"eV": 4.35, "percent_on_the_guest": 80}, "lowest_empty_orbital": {"eV": 6.55, "percent_on_the_guest": 72}}, "0": {"is_settled": false, "nearest_atoms_Å": {"O": [1.94, 2.06, 2.06, 2.11, 2.36]}, "guest_off_its_site_Å": 0.33, "largest_move_of_a_host_atom_Å": 0.57, "the_cell's_moment_μB": 3, "moment_on_the_guest_μB": 1.79, "highest_filled_orbital": {"eV": 5.77, "percent_on_the_guest": 64}, "lowest_empty_orbital": {"eV": 6.99, "percent_on_the_guest": 67}}, "-1": {"nearest_atoms_Å": {"O": [2.01, 2.01, 2.03, 2.29, 2.35], "Be": [2.23, 2.41, 2.48]}, "guest_off_its_site_Å": 0.54, "largest_move_of_a_host_atom_Å": 0.56, "the_cell's_moment_μB": 0, "highest_filled_orbital": {"eV": 6.11, "percent_on_the_guest": 76}, "lowest_empty_orbital": {"eV": 7.56, "percent_on_the_guest": 68}}, "-2": {"nearest_atoms_Å": {"O": [1.99, 2.07, 2.07, 2.32, 2.36], "Be": [2.21, 2.42]}, "guest_off_its_site_Å": 0.61, "largest_move_of_a_host_atom_Å": 0.76, "the_cell's_moment_μB": 1, "moment_on_the_guest_μB": 0.51, "highest_filled_orbital": {"eV": 5.88, "percent_on_the_guest": 66}, "lowest_empty_orbital": {"eV": 7.48, "percent_on_the_guest": 66}}, "-3": {"nearest_atoms_Å": {"O": [1.96, 1.96, 1.98, 2.28], "Be": [2.31, 2.31, 2.32]}, "guest_off_its_site_Å": 0.48, "largest_move_of_a_host_atom_Å": 0.72, "the_cell's_moment_μB": 0, "highest_filled_orbital": {"eV": 4.74, "percent_on_the_guest": 43}, "lowest_empty_orbital": {"eV": 7.11, "percent_on_the_guest": 67}}, "-4": {"nearest_atoms_Å": {"O": [2.01, 2.02, 2.03, 2.28], "Be": [2.31, 2.31, 2.32]}, "guest_off_its_site_Å": 0.47, "largest_move_of_a_host_atom_Å": 0.78, "the_cell's_moment_μB": 1, "moment_on_the_guest_μB": 0.53, "highest_filled_orbital": {"eV": 6.3, "percent_on_the_guest": 62}, "lowest_empty_orbital": {"eV": 7.2, "percent_on_the_guest": 66}}}}, "HSE06": {"moments_and_shares": "Hirshfeld's and Voronoi's, in our DFT code", "nearest_atoms_of_the_replaced_atom_Å": {"O": [1.64, 1.64, 1.64, 1.65]}, "by_charge": {"+3": {"nearest_atoms_Å": {"O": [1.85, 1.85, 1.85, 1.89, 2.19]}, "guest_off_its_site_Å": 0.21, "largest_move_of_a_host_atom_Å": 0.32, "the_cell's_moment_μB": 0, "highest_filled_orbital": {"eV": -0.36, "percent_on_the_guest": 0}, "lowest_empty_orbital": {"eV": 5.19, "percent_on_the_guest": 59}}, "+2": {"nearest_atoms_Å": {"O": [1.85, 1.91, 1.92, 2.0, 2.25]}, "guest_off_its_site_Å": 0.28, "largest_move_of_a_host_atom_Å": 0.36, "the_cell's_moment_μB": 1, "moment_on_the_guest_μB": 0.71, "highest_filled_orbital": {"eV": 3.71, "percent_on_the_guest": 62}, "lowest_empty_orbital": {"eV": 5.82, "percent_on_the_guest": 60}}, "+1": {"nearest_atoms_Å": {"O": [1.95, 1.95, 1.95, 2.07, 2.31]}, "guest_off_its_site_Å": 0.27, "largest_move_of_a_host_atom_Å": 0.38, "the_cell's_moment_μB": 2, "moment_on_the_guest_μB": 1.39, "highest_filled_orbital": {"eV": 4.56, "percent_on_the_guest": 62}, "lowest_empty_orbital": {"eV": 7.76, "percent_on_the_guest": 55}}, "0": {"nearest_atoms_Å": {"O": [1.94, 2.05, 2.06, 2.11, 2.35]}, "guest_off_its_site_Å": 0.32, "largest_move_of_a_host_atom_Å": 0.56, "the_cell's_moment_μB": 3, "moment_on_the_guest_μB": 1.91, "highest_filled_orbital": {"eV": 6.18, "percent_on_the_guest": 47}, "lowest_empty_orbital": {"eV": 8.18, "percent_on_the_guest": 44}}, "-1": {"nearest_atoms_Å": {"O": [2.01, 2.02, 2.02, 2.3, 2.36], "Be": [2.23, 2.44, 2.47]}, "guest_off_its_site_Å": 0.54, "largest_move_of_a_host_atom_Å": 0.57, "the_cell's_moment_μB": 0, "highest_filled_orbital": {"eV": 6.45, "percent_on_the_guest": 53}, "lowest_empty_orbital": {"eV": 8.79, "percent_on_the_guest": 42}}, "-3": {"nearest_atoms_Å": {"O": [1.95, 1.96, 1.96, 2.27], "Be": [2.34, 2.34, 2.34]}, "guest_off_its_site_Å": 0.47, "largest_move_of_a_host_atom_Å": 0.75, "the_cell's_moment_μB": 0, "highest_filled_orbital": {"eV": 4.94, "percent_on_the_guest": 29}, "lowest_empty_orbital": {"eV": 8.25, "percent_on_the_guest": 45}}, "-4": {"nearest_atoms_Å": {"O": [2.0, 2.02, 2.04, 2.28], "Be": [2.32, 2.32, 2.32]}, "guest_off_its_site_Å": 0.47, "largest_move_of_a_host_atom_Å": 0.8, "the_cell's_moment_μB": 1, "moment_on_the_guest_μB": 0.58, "highest_filled_orbital": {"eV": 6.71, "percent_on_the_guest": 44}, "lowest_empty_orbital": {"eV": 8.39, "percent_on_the_guest": 46}}}}, "DD-RSH-CAM": {"moments_and_shares": "Hirshfeld's and Voronoi's, in our DFT code", "nearest_atoms_of_the_replaced_atom_Å": {"O": [1.64, 1.64, 1.64, 1.65]}, "by_charge": {"+3": {"nearest_atoms_Å": {"O": [1.83, 1.84, 1.84, 1.89, 2.13]}, "guest_off_its_site_Å": 0.22, "largest_move_of_a_host_atom_Å": 0.37, "the_cell's_moment_μB": 0, "highest_filled_orbital": {"eV": -0.4, "percent_on_the_guest": 0}, "lowest_empty_orbital": {"eV": 7.58, "percent_on_the_guest": 59}}, "+2": {"nearest_atoms_Å": {"O": [1.85, 1.91, 1.91, 2.0, 2.21]}, "guest_off_its_site_Å": 0.26, "largest_move_of_a_host_atom_Å": 0.35, "the_cell's_moment_μB": 1, "moment_on_the_guest_μB": 0.73, "highest_filled_orbital": {"eV": 3.99, "percent_on_the_guest": 63}, "lowest_empty_orbital": {"eV": 8.2, "percent_on_the_guest": 59}}, "+1": {"nearest_atoms_Å": {"O": [1.94, 1.95, 1.95, 2.08, 2.32]}, "guest_off_its_site_Å": 0.26, "largest_move_of_a_host_atom_Å": 0.37, "the_cell's_moment_μB": 2, "moment_on_the_guest_μB": 1.43, "highest_filled_orbital": {"eV": 4.86, "percent_on_the_guest": 63}, "lowest_empty_orbital": {"eV": 10.15, "percent_on_the_guest": 47}}, "0": {"nearest_atoms_Å": {"O": [1.95, 2.04, 2.06, 2.11, 2.34]}, "guest_off_its_site_Å": 0.31, "largest_move_of_a_host_atom_Å": 0.54, "the_cell's_moment_μB": 3, "moment_on_the_guest_μB": 1.96, "highest_filled_orbital": {"eV": 6.83, "percent_on_the_guest": 49}, "lowest_empty_orbital": {"eV": 10.56, "percent_on_the_guest": 44}}, "-1": {"nearest_atoms_Å": {"O": [2.0, 2.01, 2.02, 2.32, 2.34], "Be": [2.24, 2.45, 2.46]}, "guest_off_its_site_Å": 0.56, "largest_move_of_a_host_atom_Å": 0.58, "the_cell's_moment_μB": 0, "highest_filled_orbital": {"eV": 7.13, "percent_on_the_guest": 55}, "lowest_empty_orbital": {"eV": 11.16, "percent_on_the_guest": 40}}, "-3": {"nearest_atoms_Å": {"O": [1.95, 1.96, 1.96, 2.27], "Be": [2.35, 2.35, 2.36]}, "guest_off_its_site_Å": 0.47, "largest_move_of_a_host_atom_Å": 0.75, "the_cell's_moment_μB": 0, "highest_filled_orbital": {"eV": 5.49, "percent_on_the_guest": 29}, "lowest_empty_orbital": {"eV": 10.52, "percent_on_the_guest": 45}}, "-4": {"nearest_atoms_Å": {"O": [2.0, 2.01, 2.03, 2.28], "Be": [2.34, 2.34, 2.34]}, "guest_off_its_site_Å": 0.47, "largest_move_of_a_host_atom_Å": 0.81, "the_cell's_moment_μB": 1, "moment_on_the_guest_μB": 0.62, "highest_filled_orbital": {"eV": 7.27, "percent_on_the_guest": 46}, "lowest_empty_orbital": {"eV": 10.68, "percent_on_the_guest": 44}}, "-5": {"nearest_atoms_Å": {"O": [2.01, 2.03, 2.04, 2.29], "Be": [2.34, 2.34, 2.35, 2.37, 2.4]}, "guest_off_its_site_Å": 0.44, "largest_move_of_a_host_atom_Å": 0.83, "the_cell's_moment_μB": 0, "highest_filled_orbital": {"eV": 6.34, "percent_on_the_guest": 26}, "lowest_empty_orbital": {"eV": 10.91, "percent_on_the_guest": 46}}}}}, "structure": {"host": {"relaxed_in": "r²SCAN", "relaxed_by": "our DFT code", "cell": {"a": 2.691, "c": 4.371}, "sites": [["Be", "2b", "1/3", "2/3", 0], ["O", "2b", "1/3", "2/3", 0.3777]], "starting_structure": "a measured one from the Crystallography Open Database"}, "defect_in_r²SCAN": {"supercell_vectors_Å": [[6.727, 6.991, 0.0], [-2.691, 9.321, 0.0], [4.036, 2.33, 8.741]], "the_16_nearest_atoms_from_the_guest_by_charge_Å": {"+3": [["O", 0.0, 1.81, -0.38], ["O", 1.57, -0.91, -0.38], ["O", -1.57, -0.9, -0.38], ["O", -0.01, 0.0, 1.88], ["O", -0.01, 0.0, -2.26], ["Be", 0.0, 1.68, -2.15], ["Be", 1.45, -0.84, -2.15], ["Be", -1.47, -0.84, -2.15], ["Be", 1.46, 2.45, 0.24], ["Be", 1.4, -2.5, 0.24], ["Be", 2.87, 0.01, 0.24], ["Be", -2.87, 0.03, 0.24], ["Be", -1.46, 2.48, 0.24], ["Be", -1.43, -2.49, 0.24], ["Be", 1.44, -0.85, 2.45], ["Be", -0.01, 1.68, 2.45]], "+2": [["O", -1.59, -0.89, -0.34], ["O", 1.69, -0.84, -0.35], ["O", 0.1, 1.89, -0.35], ["O", 0.06, 0.05, 1.99], ["O", 0.06, 0.05, -2.26], ["Be", -1.4, -0.79, -2.08], ["Be", 1.54, -0.79, -2.04], ["Be", 0.07, 1.75, -2.03], ["Be", -1.37, -2.43, 0.29], ["Be", -2.8, 0.08, 0.29], ["Be", 1.47, -2.39, 0.28], ["Be", -1.33, 2.51, 0.28], ["Be", 1.49, 2.49, 0.28], ["Be", 2.91, 0.06, 0.29], ["Be", -1.34, -0.75, 2.5], ["Be", 1.45, -0.75, 2.49]], "+1": [["O", -1.67, -0.96, -0.39], ["O", 1.67, -0.96, -0.4], ["O", 0.01, 1.93, -0.39], ["O", 0.0, 0.01, 2.06], ["O", 0.0, 0.01, -2.36], ["Be", -1.47, -0.84, -2.04], ["Be", 0.01, 1.7, -2.04], ["Be", 1.47, -0.84, -2.04], ["Be", 1.42, -2.43, 0.25], ["Be", -2.82, 0.0, 0.25], ["Be", -1.44, -2.43, 0.25], ["Be", 1.41, 2.45, 0.25], ["Be", -1.39, 2.47, 0.25], ["Be", 2.83, -0.02, 0.25], ["Be", -1.37, -0.78, 2.47], ["Be", 1.37, -0.79, 2.47]], "0, not settled": [["O", -1.64, -0.94, -0.46], ["O", 1.87, -0.77, -0.37], ["O", 0.27, 2.01, -0.36], ["O", 0.21, 0.13, 2.1], ["O", 0.15, 0.09, -2.36], ["Be", -1.33, -0.77, -2.05], ["Be", 0.2, 1.78, -1.97], ["Be", 1.63, -0.72, -1.97], ["Be", -1.24, -2.34, 0.26], ["Be", -2.67, 0.09, 0.26], ["Be", 1.54, -2.24, 0.26], ["Be", -1.14, 2.51, 0.26], ["Be", -1.16, -0.68, 2.45], ["O", -2.46, 1.65, -0.29], ["Be", 1.55, -0.68, 2.47], ["Be", 0.19, 1.68, 2.47]], "-1": [["O", -0.02, 2.0, 0.09], ["O", 1.67, -1.11, -0.16], ["O", -1.7, -1.1, -0.1], ["Be", -0.02, 1.65, -1.5], ["O", -0.03, -0.03, 2.29], ["O", 0.02, -0.45, -2.3], ["Be", -1.43, -0.91, -1.72], ["Be", 1.43, -0.97, -1.77], ["Be", 2.75, -0.14, 0.53], ["Be", 1.39, 2.38, 0.6], ["Be", -2.77, -0.11, 0.54], ["Be", -1.42, 2.4, 0.6], ["Be", 1.38, -2.5, 0.53], ["Be", -1.43, -2.5, 0.54], ["O", 2.63, 1.42, 0.01], ["O", -2.65, 1.46, 0.01]], "-2": [["O", -1.78, -0.89, 0.13], ["O", 0.24, 2.05, -0.07], ["O", 1.96, -0.68, -0.09], ["Be", -1.47, -0.74, -1.47], ["O", 0.11, 0.18, 2.31], ["O", 0.53, 0.42, -2.26], ["Be", 1.64, -0.6, -1.68], ["Be", 0.23, 1.87, -1.71], ["Be", 1.42, -2.09, 0.57], ["Be", 0.1, -2.2, -1.37], ["Be", -1.26, -2.28, 0.64], ["Be", -2.74, 0.18, 0.64], ["Be", -1.15, 2.56, 0.56], ["O", -2.47, 1.71, 0.05], ["O", 0.1, -3.02, 0.06], ["Be", 2.99, 0.2, 0.58]], "-3": [["O", -1.69, -0.98, 0.19], ["O", 0.01, 1.95, 0.19], ["O", 1.7, -0.99, 0.18], ["O", 0.02, 0.0, 2.28], ["Be", -1.08, -0.66, -1.93], ["Be", 0.03, 1.28, -1.92], ["Be", 1.14, -0.65, -1.91], ["Be", -2.08, 1.21, -1.5], ["Be", -2.8, -0.02, 0.58], ["Be", -1.42, -2.42, 0.55], ["Be", -1.36, 2.46, 0.58], ["Be", 1.39, 2.44, 0.56], ["O", 0.04, -0.01, -2.88], ["Be", 1.44, -2.43, 0.58], ["Be", 2.83, -0.06, 0.56], ["Be", 2.16, 1.22, -1.52]], "-4": [["O", -1.72, -0.98, 0.31], ["O", -0.06, 2.01, 0.17], ["O", 1.72, -1.08, 0.15], ["O", -0.02, -0.01, 2.28], ["Be", 1.13, -0.66, -1.9], ["Be", 0.01, 1.28, -1.92], ["Be", -1.1, -0.65, -1.94], ["Be", 1.35, 2.35, 0.53], ["Be", 2.05, 1.17, -1.46], ["Be", -2.05, 1.17, -1.48], ["Be", 2.74, -0.05, 0.53], ["Be", -0.01, -2.38, -1.49], ["Be", -1.43, -2.42, 0.57], ["O", 0.02, -0.02, -2.88], ["Be", -2.83, -0.02, 0.59], ["Be", -1.42, 2.46, 0.57]]}}}, "notes": {"on all the methods": ["Charges from +3 to −5 were calculated, in a supercell of 104 atoms whose images lie 9.7 Å apart. There, at one mean-value k-point, away from Γ, VASP relaxed 151 defect structures with PBEsol, and then, with r²SCAN, the best at each charge that the defect held. A relaxation stops, often at its first step in the second functional, once it is predicted to gain under 4 meV more in the first or 8 meV in the second (16 after its first step), and that gain is counted. One that runs out of steps may have up to 50 meV left. The size correction (after Kumagai and Oba) uses a static permittivity of 6.7 to 7.5 by axis. Of the structures in PBEsol, 92 began from random distortions, at charges of +3, +2, +1, 0, −1, −2, −3, −4 and −5. Where PBEsol left other forms near the best there, the lowest few were relaxed in r²SCAN too. Last, eight in PBEsol began from the best structure of a nearby charge, which led to a lower state at a charge of −2 and −3. That stage, with its finds carried to nearby charges, lowered the first supercell's own state by 0.19 eV at −2 and 0.75 eV at −3.", "Only the nearest neighbours are listed, so longer bonds may be left out.", "Every value leaves out spin–orbit coupling, which in r²SCAN hardly changes the host's gap. It is strong in the 5d shell of Ta, so any level or spin that involves that shell is less sure.", "The host was relaxed with its symmetry kept. On a coarser k-mesh that both codes took, VASP's gap with the supercell's PAW files differs from our DFT code's in HSE06 by +0.000 eV (+0.0%), and in DD-RSH-CAM by −0.006 eV (−0.1%).", "DD-RSH-CAM's share of exact exchange comes from the electronic permittivity in r²SCAN, and wasn't made self-consistent. Fitted to the screening in the random-phase approximation on r²SCAN's bands, its inverse range is 1.55 Å⁻¹.", "The search can still miss a lower structure. In 91 settled defects of a random sample, twelve further random starting structures at each charge that they held lowered the least energy at some Fermi level by over 0.1 eV in 11, in r²SCAN's first supercell. The median of those falls was 0.4 eV (17% of the gap), and the largest 1.9 eV. Counting unstable charges too, 27 of 424 states fell by over 0.1 eV. This record's values include no such further random structures.", "At a charge of −2, the search's last stage replaced its earlier state, for a gain of under 0.5 eV. That earlier state could still be the lower in a larger supercell or a hybrid.", "To scale any error here, 0.1 eV is 1% of this crystal's gap in HSE06. The tests and other runs of ours that the methods' notes cite mostly used earlier builds of the programs."], "on r²SCAN": ["Aligned by the mean electrostatic potential, HSE06's valence-band top lies 0.89 eV below r²SCAN's, and its conduction-band bottom 0.10 eV above r²SCAN's, whose gap is 8.57 eV with the supercell's settings. Unless it is said below, a deep level stays put while those edges move, so its depth changes by that edge's shift.", "With r²SCAN, VASP also relaxed the states that are stable or nearly so in a larger supercell, of 224 atoms whose images lie 12.5 Å apart, and corrected them likewise. That changed their energies by −0.25 eV at +3, −0.14 eV at +2, −0.12 eV at +1, −0.15 eV at 0, −0.15 eV at −1, −0.23 eV at −2, −0.26 eV at −3 and −0.32 eV at −4. The results include those changes, while the structures and the relaxation that follows a capture are the first cell's. Any other charge takes the change of the nearest one that was repeated. Counting from the valence-band top, the first cell alone gave (+3/+2) at 3.27 eV; (+2/+1) at 4.45 eV; (+1/0) at 6.85 eV; (0/−1) at 7.56 eV; (−1/−3) at 8.19 eV; (−3/−4) at 9.45 eV. A still larger cell might move (+3/+2) and the formation energy by up to as much again, either way.", "At a charge of +3, it has 4 O at 1.85 to 1.88 Å, where Be had 4 O at 1.64 Å. At a charge of +2, with one unpaired electron and 87% of the atoms' spin on one Ta, it has 4 O at 1.86 to 1.99 Å, where Be had 4 O at 1.64 Å, and lies 0.3 Å off the site. At a charge of +1, with two unpaired electrons and 88% of the atoms' spin on one Ta, it has 5 O at 1.96 to 2.36 Å, where Be had 4 O at 1.64 Å. At a charge of 0, with three unpaired electrons and 82% of the atoms' spin on one Ta, it has 5 O at 1.94 to 2.36 Å, where Be had 4 O at 1.64 Å, and lies 0.3 Å off the site. At a charge of −1, it has 5 O at 2.01 to 2.35 Å and 2 Be at 2.23 to 2.41 Å, where Be had 4 O at 1.64 Å, and lies 0.5 Å off the site.", "At a charge of −5 it or the atoms near it can rearrange, but the best such structure that was found misses being stable by 0.45 eV where it comes nearest: it has 4 O at 2.02 to 2.28 Å and 5 Be at 2.30 to 2.41 Å, where Be had 4 O at 1.64 Å, and lies 0.4 Å off the site, and 3 Be atoms have moved 0.7 to 0.8 Å towards the defect's site.", "At a charge of +2 the defect can capture an electron from the conduction-band bottom, which frees 5.09 eV. The atoms then move, by 1.4 amu^½ Å in mass-weighted distance, and give 1.19 eV to phonons, so the emission peaks at 3.90 eV. Of that relaxation, 0.44 eV is the correction for the cell's size, mostly for the ions' polarisation beyond it. The motion and its forces are only those within the cell. By the forces that set off that motion, the phonons' mean energy is 107 meV, and so the Huang–Rhys factor is 11. That makes the band 0.84 eV wide at half its height in the cold, and 0.85 eV at 300 K. The two states' parabolas cross 3.2 eV up, which is the classical barrier to capture without light. Any error in HSE06's gap passes into these energies. Stiff modes rule the phonons' mean energy, so the Huang–Rhys factor is a lower bound. This isn't the light of a transition within Ta's own d or f shells, which wasn't calculated. In our tests of an earlier version of this method in GaN, emission peaks were 0.15 to 0.9 eV too low, or 4 to 26% of its gap.", "Where Ta has a partly filled d or f shell, its levels are less sure, since r²SCAN misplaces such a shell. The spin isn't settled, since in the first supercell, with one unpaired electron the charge of 0 lies only about 0.01 eV higher than with three. That near the conduction-band bottom, and at so high a charge, (−3/−4) may not lie in the gap at all, given the error of the correction for the cell's size.", "O₂ is taken as no richer than at 1000 K and 1 bar, and all else is at 0 K. With the Fermi level less than 2.09 eV above the valence-band top its energy is below zero, so it would form until it had pushed the Fermi level back.", "The supercell's shape and volume were held, and the strain around this Ta reaches its images, so the formation energies may be too high or too low.", "The size correction reaches 5.7 eV in the first supercell, so the energy at a charge of +3, +2, −3, −4 and −5 is less sure. The charge −2 is stable by only 0.01 eV, which is within this method's error, so it may not be stable at all. Its structure at a charge of −2, −3 and −4 isn't described here, and may differ by bonds that are broken or made. HSE06 often makes so wide a gap too narrow, by a few tenths of an eV or, in the widest, by over 2 eV, so levels may lie further from one edge or both than is given, and one just inside the true gap may be missed. The edges' error also passes into the formation energies of charged states, and of those with a shallow or localised carrier.", "The chemical potentials rest on energies at 0 K in r²SCAN, by our DFT code, of the elements, the host and any competing phases, each relaxed within its symmetry and searched for lower magnetic states in small cells. Those phases were picked from lists of known and predicted crystals by earlier calculations and learned potentials' estimates, so one may have been missed. Unmeasured cells that seem to be only the host with a little of the guest weren't counted.", "The potentials depend on a compound of which our lists have no measured structure. If it isn't really so stable, the defect would usually cost less."], "on HSE06": ["Our DFT code then relaxed the perfect cell and twelve of the defect's structures in HSE06, on the same lattice. The perfect cell's atoms hardly moved. The valence-band top and the gap of 9.56 eV are HSE06's by our DFT code for the crystal's own cell, whose atoms were relaxed likewise, but on a k-mesh and with its symmetry kept. That hardly changed the gap.", "At each structure's end our DFT code searched for a lower electronic state, with the net spin free. The atoms were held in that search, so it can miss a state that is lower only once they have moved. For the states that count it found none more than 0.03 eV lower.", "With r²SCAN, VASP also relaxed the states that are stable or nearly so in a larger supercell, of 224 atoms whose images lie 12.5 Å apart, and corrected them likewise. That changed their energies by −0.25 eV at +3, −0.14 eV at +2, −0.12 eV at +1, −0.15 eV at 0, −0.15 eV at −1, −0.23 eV at −2, −0.26 eV at −3 and −0.32 eV at −4. HSE06 wasn't run in that cell, and its energies at those charges are given the same changes. A still larger cell might move a level by up to as much again, either way. Any other charge takes the change of the nearest one that was repeated.", "As the Fermi level rises through the gap, the defect's charge goes from +3 to +2, then +1, then 0, then −1, then −3, then −4. (+3/+2) lies 3.24 eV above the valence-band top and 6.32 eV below the conduction-band bottom. (+2/+1) lies 4.36 eV above the valence-band top and 5.20 eV below the conduction-band bottom. (+1/0) lies 6.70 eV above the valence-band top and 2.86 eV below the conduction-band bottom. (0/−1) lies 7.40 eV above the valence-band top and 2.17 eV below the conduction-band bottom. (−1/−3) lies 7.92 eV above the valence-band top and 1.64 eV below the conduction-band bottom. It takes more than one electron at once, but there the charge −2 lies 0.10 eV higher, so near that a negative U isn't shown. (−3/−4) lies 9.25 eV above the valence-band top and 0.31 eV below the conduction-band bottom.", "Counting from the valence-band top, the study from r²SCAN's energies, in the same gap, has (+3/+2) at 3.38 eV; (+2/+1) at 4.47 eV; (+1/0) at 6.82 eV; (0/−1) at 7.57 eV; (−1/−2) at 8.13 eV; (−2/−3) at 8.13 eV; (−3/−4) at 9.39 eV.", "At a charge of +3, it has 5 O at 1.85 to 2.19 Å, where Be had 4 O at 1.64 Å. At a charge of +2, with one unpaired electron and 72% of the atoms' spin on one Ta, it has 5 O at 1.85 to 2.25 Å, where Be had 4 O at 1.64 Å, and lies 0.3 Å off the site. At a charge of +1, with two unpaired electrons and 70% of the atoms' spin on one Ta, it has 5 O at 1.95 to 2.31 Å, where Be had 4 O at 1.64 Å, and lies 0.3 Å off the site. At a charge of 0, with three unpaired electrons and 64% of the atoms' spin on one Ta, it has 5 O at 1.94 to 2.35 Å, where Be had 4 O at 1.64 Å, and lies 0.3 Å off the site. At a charge of −1, it has 5 O at 2.01 to 2.36 Å and 2 Be at 2.23 to 2.44 Å, where Be had 4 O at 1.64 Å, and lies 0.5 Å off the site.", "At a charge of −5 it can rearrange, but the best such structure that was found misses being stable by 0.25 eV where it comes nearest: it has 4 O at 2.01 to 2.28 Å and 5 Be at 2.32 to 2.39 Å, where Be had 4 O at 1.64 Å, and lies 0.4 Å off the site, and 3 Be atoms have moved 0.7 to 0.8 Å towards the defect's site.", "The defect's own relaxation in HSE06 gained 0.03 eV at +3, 0.01 eV at +2, 0.03 eV at +1, 0.01 eV at 0, 0.02 eV at −1, 0.02 eV at −2, 0.03 eV at −3, 0.02 eV at −4 and 0.02 eV at −5.", "At a charge of +2 the defect can capture an electron from the conduction-band bottom, which frees 5.20 eV. The atoms then move, by 1.4 amu^½ Å in mass-weighted distance, and give 1.17 eV to phonons, so the emission peaks at 4.03 eV. Of that relaxation, 0.43 eV is the correction for the cell's size, mostly for the ions' polarisation beyond it. The motion and its forces are only those within the cell. By the forces that set off that motion, the phonons' mean energy is 107 meV, and so the Huang–Rhys factor is 11. That makes the band 0.84 eV wide at half its height in the cold, and 0.85 eV at 300 K. The two states' parabolas cross 3.5 eV up, which is the classical barrier to capture without light. Any error in HSE06's gap passes into these energies. Stiff modes rule the phonons' mean energy, so the Huang–Rhys factor is a lower bound. This isn't the light of a transition within Ta's own d or f shells, which wasn't calculated. This hybrid's light, as it's calculated here, wasn't checked against measurement.", "Where Ta has a partly filled d or f shell, its levels are less sure, since its starting structures and spins come from semilocal functionals, and a hybrid too can misplace such a shell.", "HSE06 often makes so wide a gap too narrow, by a few tenths of an eV or, in the widest, by over 2 eV, so levels may lie further from one edge or both than is given, and one just inside the true gap may be missed."], "on DD-RSH-CAM": ["Our DFT code then relaxed the perfect cell and twelve of the defect's structures in DD-RSH-CAM, on the same lattice. The perfect cell's atoms hardly moved. The valence-band top and the gap of 11.66 eV are DD-RSH-CAM's by our DFT code for the crystal's own cell, whose atoms were relaxed likewise, but on a k-mesh and with its symmetry kept. That narrowed the gap by 0.01 eV. DD-RSH-CAM's share of exact exchange falls from 100% at short range to 34% at long range, which is the inverse of the crystal's electronic permittivity, and is half way between at 0.3 Å.", "At each structure's end our DFT code searched for a lower electronic state, with the net spin free. The atoms were held in that search, so it can miss a state that is lower only once they have moved. For the states that count it found none more than 0.03 eV lower.", "With r²SCAN, VASP also relaxed the states that are stable or nearly so in a larger supercell, of 224 atoms whose images lie 12.5 Å apart, and corrected them likewise. That changed their energies by −0.25 eV at +3, −0.14 eV at +2, −0.12 eV at +1, −0.15 eV at 0, −0.15 eV at −1, −0.23 eV at −2, −0.26 eV at −3 and −0.32 eV at −4. DD-RSH-CAM wasn't run in that cell, and its energies at those charges are given the same changes. A still larger cell might move a level by up to as much again, either way. Any other charge takes the change of the nearest one that was repeated.", "As the Fermi level rises through the gap, the defect's charge goes from +3 to +2, then +1, then 0, then −1, then −3, then −4, then −5. (+3/+2) lies 4.56 eV above the valence-band top and 7.10 eV below the conduction-band bottom. (+2/+1) lies 5.71 eV above the valence-band top and 5.95 eV below the conduction-band bottom. (+1/0) lies 8.19 eV above the valence-band top and 3.48 eV below the conduction-band bottom. (0/−1) lies 9.01 eV above the valence-band top and 2.65 eV below the conduction-band bottom. (−1/−3) lies 9.33 eV above the valence-band top and 2.33 eV below the conduction-band bottom. It takes more than one electron at once (negative U), and there the charge −2 lies 0.14 eV higher. (−3/−4) lies 10.68 eV above the valence-band top and 0.98 eV below the conduction-band bottom. (−4/−5) lies 11.37 eV above the valence-band top and 0.29 eV below the conduction-band bottom.", "Counting from the valence-band top, the study from r²SCAN's energies, in HSE06's gap of 9.6 eV, has (+3/+2) at 3.38 eV; (+2/+1) at 4.47 eV; (+1/0) at 6.82 eV; (0/−1) at 7.57 eV; (−1/−2) at 8.13 eV; (−2/−3) at 8.13 eV; (−3/−4) at 9.39 eV. That puts (+3/+2) 6.18 eV, (+2/+1) 5.09 eV, (+1/0) 2.74 eV, (0/−1) 1.99 eV, (−1/−2) 1.44 eV, (−2/−3) 1.43 eV and (−3/−4) 0.17 eV below HSE06's conduction-band bottom.", "At a charge of +3, it has 5 O at 1.83 to 2.13 Å, where Be had 4 O at 1.64 Å. At a charge of +2, with one unpaired electron and 73% of the atoms' spin on one Ta, it has 5 O at 1.85 to 2.21 Å, where Be had 4 O at 1.64 Å, and lies 0.3 Å off the site. At a charge of +1, with two unpaired electrons and 72% of the atoms' spin on one Ta, it has 5 O at 1.94 to 2.32 Å, where Be had 4 O at 1.64 Å, and lies 0.3 Å off the site. At a charge of 0, with three unpaired electrons and 65% of the atoms' spin on one Ta, it has 5 O at 1.95 to 2.34 Å, where Be had 4 O at 1.64 Å, and lies 0.3 Å off the site. At a charge of −1, it has 5 O at 2.00 to 2.34 Å and 1 Be at 2.24 Å, where Be had 4 O at 1.64 Å, and lies 0.6 Å off the site.", "The defect's own relaxation in DD-RSH-CAM gained 0.10 eV at +3, 0.04 eV at +2, 0.04 eV at +1, 0.03 eV at 0, 0.05 eV at −1, 0.04 eV at −2, 0.09 eV at −3, 0.08 eV at −4 and 0.08 eV at −5.", "At a charge of +2 the defect can capture an electron from the conduction-band bottom, which frees 5.95 eV. The atoms then move, by 1.3 amu^½ Å in mass-weighted distance, and give 1.26 eV to phonons, so the emission peaks at 4.69 eV. Of that relaxation, 0.42 eV is the correction for the cell's size, mostly for the ions' polarisation beyond it. The motion and its forces are only those within the cell. By the forces that set off that motion, the phonons' mean energy is 108 meV, and so the Huang–Rhys factor is 12. That makes the band 0.87 eV wide at half its height in the cold, and 0.88 eV at 300 K. The two states' parabolas cross 4.4 eV up, which is the classical barrier to capture without light. Any error in DD-RSH-CAM's gap passes into these energies. Stiff modes rule the phonons' mean energy, so the Huang–Rhys factor is a lower bound. This isn't the light of a transition within Ta's own d or f shells, which wasn't calculated. This hybrid's light, as it's calculated here, wasn't checked against measurement.", "Where Ta has a partly filled d or f shell, its levels are less sure, since its starting structures and spins come from semilocal functionals, and a hybrid too can misplace such a shell. That near the conduction-band bottom, and at so high a charge, (−4/−5) may not lie in the gap at all, given the error of the correction for the cell's size. At a charge of −5 the correction for the cell's size is 6.0 eV. It takes the charge as a point, and hasn't been tested here at so high a charge, so what rests on that state is less sure than usual.", "In our tests on oxides of Zn, Cd or main-group metals, DD-RSH-CAM's gap was usually wider than the measured one, in nine of them by 0.7 eV on average. So this gap may be too wide, and levels may lie nearer one edge or both than is given."]}, "run_times": ["HSE06 single point, with a search for lower states, in our DFT code, 2 runs (104 atoms): 123 to 354 s each on 8 vCPUs (AMD EPYC).", "HSE06 relaxation, with a search for lower states, in our DFT code, 13 runs (104 atoms): 61 to 3,426 s each on 8 vCPUs (AMD EPYC, Intel Xeon).", "HSE06 band edges of the host in our DFT code, 2 runs (4 atoms): 5 to 6 s each on 16 vCPUs (AMD EPYC).", "HSE06 relaxation of the host's own cell in our DFT code (4 atoms): 7 s on 8 vCPUs (AMD EPYC).", "DD-RSH-CAM single point, with a search for lower states, in our DFT code, 2 runs (104 atoms): 230 to 449 s each on 8 vCPUs (AMD EPYC).", "DD-RSH-CAM relaxation, with a search for lower states, in our DFT code, 13 runs (104 atoms): 119 to 8,141 s each on 8 vCPUs (AMD EPYC, Intel Xeon).", "DD-RSH-CAM band edges of the host in our DFT code (4 atoms): 6 s on 16 vCPUs (AMD EPYC).", "DD-RSH-CAM relaxation of the host's own cell in our DFT code (4 atoms): 14 s on 8 vCPUs (AMD EPYC).", "DD-RSH-CAM band edges of the host in our DFT code (4 atoms): 28 s on 8 vCPUs (Intel Xeon).", "HSE06 single point of a reference in our DFT code, 2 runs (1 to 2 atoms): 10 to 27 s each on 8 vCPUs (AMD EPYC).", "r²SCAN single point, with a search for lower states, in our DFT code, 9 runs (104 atoms): 68 to 306 s each on 8 vCPUs (AMD EPYC, Intel Xeon).", "r²SCAN single point of a reference in our DFT code, 2 runs (1 to 2 atoms): 3 to 4 s each on 8 vCPUs (AMD EPYC).", "G₀W₀ of the host in our DFT code (4 atoms): 12 s on 16 vCPUs (Intel Xeon).", "G₀W₀ of a doped supercell in our DFT code, 3 runs (104 atoms): 41 to 117 s each on 16 vCPUs (AMD EPYC, Intel Xeon)."]}